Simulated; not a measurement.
{"formula": "Mg3MnH7", "space_group": "P6_3/mmc", "property": "infrared spectrum", "method": {"name": "r²SCAN, from the harmonic vibrations at Γ and the Born charges", "program": "dft", "known_error": "In our tests of r²SCAN on 200 measured infrared and Raman lines of 41 crystals, half of the frequencies were within 1.6% and nine in ten within 7%, soft ones worst, but no intensity was compared with a measurement."}, "notes": ["Only a few kinds of bond are examined in naming a mode's motion, so it may also stretch others.", "The lines are at their harmonic, transverse frequencies, and a negative one is imaginary. Stability away from Γ wasn't calculated. Intensities are areas, averaged over directions and for a mole of the formula as it's written. A relative one has the largest as 100, and is null where symmetry forbids the line. Brackets give the direction of the field that is absorbed. Only the main shares of the kinetic energy are given.", "The remaining notes are on the crystal's structure and ground state.", "The gap in r²SCAN is typically 20 to 30% too narrow, by our tests."], "structure": {"cell": {"a": 4.646, "c": 10.197}, "sites": [["Mg", "2b", 0, 0, 0.25], ["Mg", "4f", "1/3", "2/3", 0.0655], ["Mn", "2a", 0, 0, 0], ["H", "2c", "1/3", "2/3", 0.25], ["H", "12k", 0.1633, 0.3266, 0.5932]], "relaxed_in": "r²SCAN", "starting_structure": "a calculated one from the Materials Project"}, "values": {"infrared_active_lines": 11, "strongest_line_cm-1": null, "as_calculated_for_the_unstable_structure": {"strongest_line_cm-1": 1512, "its_intensity_km_per_mol": 2055, "total_intensity_km_per_mol": 8162, "highest_polar_longitudinal_frequency_cm-1": 1763, "lines": [{"frequency_cm-1": -109, "symmetry": "B2g", "relative_intensity": null, "raman_active": false, "kinetic_energy": "H 100%", "motion": "turns MnH₆ groups"}, {"frequency_cm-1": -103, "symmetry": "A2g", "relative_intensity": null, "raman_active": false, "kinetic_energy": "H 100%", "motion": "turns MnH₆ groups"}, {"frequency_cm-1": 97, "symmetry": "E2g", "relative_intensity": null, "raman_active": true, "kinetic_energy": "Mg 95%"}, {"frequency_cm-1": 98, "symmetry": "E1u (⊥ c)", "relative_intensity": 51, "raman_active": false, "kinetic_energy": "Mg 73%, Mn 17%"}, {"frequency_cm-1": 117, "symmetry": "E2u", "relative_intensity": null, "raman_active": false, "kinetic_energy": "Mn 50%, Mg 45%"}, {"frequency_cm-1": 214, "symmetry": "E2u", "relative_intensity": null, "raman_active": false, "kinetic_energy": "Mg 55%, Mn 42%"}, {"frequency_cm-1": 216, "symmetry": "E1u (⊥ c)", "relative_intensity": 60, "raman_active": false, "kinetic_energy": "Mg 68%, Mn 30%"}, {"frequency_cm-1": 222, "symmetry": "B2u", "relative_intensity": null, "raman_active": false, "kinetic_energy": "Mg 52%, Mn 44%"}, {"frequency_cm-1": 241, "symmetry": "B1g", "relative_intensity": null, "raman_active": false, "kinetic_energy": "Mg 99%"}, {"frequency_cm-1": 251, "symmetry": "E2g", "relative_intensity": null, "raman_active": true, "kinetic_energy": "Mg 99%"}, {"frequency_cm-1": 254, "symmetry": "E1g", "relative_intensity": null, "raman_active": true, "kinetic_energy": "Mg 99%"}, {"frequency_cm-1": 296, "symmetry": "A2u (∥ c)", "relative_intensity": 10, "raman_active": false, "kinetic_energy": "Mg 68%, Mn 31%"}, {"frequency_cm-1": 301, "symmetry": "A1g", "relative_intensity": null, "raman_active": true, "kinetic_energy": "Mg 100%"}, {"frequency_cm-1": 378, "symmetry": "B1g", "relative_intensity": null, "raman_active": false, "kinetic_energy": "Mg 98%"}, {"frequency_cm-1": 390, "symmetry": "B2u", "relative_intensity": null, "raman_active": false, "kinetic_energy": "Mn 51%, Mg 47%"}, {"frequency_cm-1": 395, "symmetry": "A2u (∥ c)", "relative_intensity": 25, "raman_active": false, "kinetic_energy": "Mg 76%, Mn 23%"}, {"frequency_cm-1": 464, "symmetry": "E2g", "relative_intensity": null, "raman_active": true, "kinetic_energy": "H 98%"}, {"frequency_cm-1": 547, "symmetry": "E1u (⊥ c)", "relative_intensity": 47, "raman_active": false, "kinetic_energy": "H 92%"}, {"frequency_cm-1": 553, "symmetry": "E1g", "relative_intensity": null, "raman_active": true, "kinetic_energy": "H 100%", "motion": "turns MnH₆ groups"}, {"frequency_cm-1": 612, "symmetry": "A1u", "relative_intensity": null, "raman_active": false, "kinetic_energy": "H 100%", "motion": "bends MnH₆ groups"}, {"frequency_cm-1": 613, "symmetry": "B1u", "relative_intensity": null, "raman_active": false, "kinetic_energy": "H 100%", "motion": "bends MnH₆ groups"}, {"frequency_cm-1": 624, "symmetry": "E2g", "relative_intensity": null, "raman_active": true, "kinetic_energy": "H 97%"}, {"frequency_cm-1": 713, "symmetry": "E2u", "relative_intensity": null, "raman_active": false, "kinetic_energy": "H 95%", "motion": "bends MnH₆ groups"}, {"frequency_cm-1": 719, "symmetry": "E1u (⊥ c)", "relative_intensity": 9, "raman_active": false, "kinetic_energy": "H 95%", "motion": "bends MnH₆ groups"}, {"frequency_cm-1": 963, "symmetry": "E2u", "relative_intensity": null, "raman_active": false, "kinetic_energy": "H 100%", "motion": "bends MnH₆ groups"}, {"frequency_cm-1": 968, "symmetry": "E1u (⊥ c)", "relative_intensity": 0, "raman_active": false, "kinetic_energy": "H 99%", "motion": "bends MnH₆ groups"}, {"frequency_cm-1": 969, "symmetry": "E1g", "relative_intensity": null, "raman_active": true, "kinetic_energy": "H 100%", "motion": "bends MnH₆ groups"}, {"frequency_cm-1": 973, "symmetry": "E2g", "relative_intensity": null, "raman_active": true, "kinetic_energy": "H 99%", "motion": "bends MnH₆ groups"}, {"frequency_cm-1": 1012, "symmetry": "B2u", "relative_intensity": null, "raman_active": false, "kinetic_energy": "H 97%", "motion": "bends MnH₆ groups"}, {"frequency_cm-1": 1022, "symmetry": "A2u (∥ c)", "relative_intensity": 0, "raman_active": false, "kinetic_energy": "H 96%", "motion": "bends MnH₆ groups"}, {"frequency_cm-1": 1108, "symmetry": "A1g", "relative_intensity": null, "raman_active": true, "kinetic_energy": "H 100%", "motion": "bends MnH₆ groups"}, {"frequency_cm-1": 1115, "symmetry": "B1g", "relative_intensity": null, "raman_active": false, "kinetic_energy": "H 98%", "motion": "bends MnH₆ groups"}, {"frequency_cm-1": 1512, "symmetry": "A2u (∥ c)", "relative_intensity": 100, "raman_active": false, "kinetic_energy": "H 99%", "motion": "stretches Mg–H"}, {"frequency_cm-1": 1587, "symmetry": "B1g", "relative_intensity": null, "raman_active": false, "kinetic_energy": "H 99%", "motion": "stretches Mg–H"}, {"frequency_cm-1": 1665, "symmetry": "E2u", "relative_intensity": null, "raman_active": false, "kinetic_energy": "H 97%", "motion": "stretches Mn–H antisymmetrically"}, {"frequency_cm-1": 1674, "symmetry": "E1u (⊥ c)", "relative_intensity": 75, "raman_active": false, "kinetic_energy": "H 97%", "motion": "stretches Mn–H antisymmetrically"}, {"frequency_cm-1": 1714, "symmetry": "E1g", "relative_intensity": null, "raman_active": true, "kinetic_energy": "H 100%", "motion": "stretches Mn–H antisymmetrically"}, {"frequency_cm-1": 1721, "symmetry": "E2g", "relative_intensity": null, "raman_active": true, "kinetic_energy": "H 100%", "motion": "stretches Mn–H antisymmetrically"}, {"frequency_cm-1": 1743, "symmetry": "A2u (∥ c)", "relative_intensity": 20, "raman_active": false, "kinetic_energy": "H 98%", "motion": "stretches Mn–H antisymmetrically"}, {"frequency_cm-1": 1764, "symmetry": "B2u", "relative_intensity": null, "raman_active": false, "kinetic_energy": "H 98%", "motion": "stretches Mn–H antisymmetrically"}, {"frequency_cm-1": 1770, "symmetry": "B1g", "relative_intensity": null, "raman_active": false, "kinetic_energy": "H 100%", "motion": "stretches Mn–H symmetrically"}, {"frequency_cm-1": 1772, "symmetry": "A1g", "relative_intensity": null, "raman_active": true, "kinetic_energy": "H 100%", "motion": "stretches Mn–H symmetrically"}]}}, "ground_state": {"method": "r²SCAN", "program": "dft", "energy_above_hull_meV_per_atom": 0, "magnetic_order": "none"}, "notes_on_the_results": {"notes": ["By symmetry, the optical modes are 3A1g + 4E1g + 6E2g, seen in Raman spectra alone; 5A2u + 6E1u, seen in infrared spectra alone; and A1u + A2g + 5B1g + B1u + B2g + 4B2u + 5E2u, seen in neither.", "No line or strength counts as a value, since the structure is unstable.", "The Born charges, as means over directions and each element's atoms, are 1.95 for Mg, −3.56 for Mn and −0.33 for H. A line's dipole needn't follow from the mean Born charges, since their principal values run from 1.49 to 2.66 for Mg and from −1.32 to 0.07 for H.", "An imaginary frequency means that in r²SCAN the crystal would distort along that vibration. Moving the atoms along the vibration at 109i cm⁻¹ would lower the space group to P-31c."]}, "run_times": {"this_property": ["r²SCAN DFPT Γ-point phonons, permittivity and Born charges with their ground state (22 atoms, 108 k-points, further k-points of its own for the field's response): 25 s on 16 vCPUs (AMD EPYC)."]}}